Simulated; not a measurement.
{"formula": "In5S5Br", "space_group": "Pmn2_1", "property": "electronic permittivity and Born charges", "method": {"name": "HSE06 perturbation theory, with the ions held, on the structure from r²SCAN", "program": "dft", "known_error": "In our tests of HSE06 on 19 crystals without moments, the electronic permittivity was typically 2% from the measured one, and at worst 35% too low."}, "notes": ["The indices and the reflectance, at normal incidence, hold well below the gap and above the vibrations, and the polarisability is by Clausius and Mossotti's relation. A single permittivity is a mean over directions, and the single index and the reflectance follow from the mean electronic permittivity. The principal indices are listed lowest first, and the birefringence is their spread.", "Tensors have x along a and y in the plane of a and b, and a Born tensor is that of the atom at its site's listed position, with a row for each direction of the field. An element's sites are numbered in the structure's order.", "The structure's stability wasn't tested in HSE06.", "The remaining notes are on the crystal's structure and ground state.", "The gap in r²SCAN is typically 20 to 30% too narrow, by our tests."], "caution": "Some of these results are doubtful; see the notes after them.", "structure": {"cell": {"a": 3.954, "b": 9.14, "c": 15.134}, "sites": [["In", "2a", 0, 0.0232, 0], ["In", "2a", 0, 0.3165, 0.0474], ["In", "2a", 0, 0.3822, 0.646], ["In", "2a", 0, 0.6324, 0.8492], ["In", "2a", 0, 0.8969, 0.271], ["S", "2a", 0, 0.0638, 0.4078], ["S", "2a", 0, 0.27, 0.807], ["S", "2a", 0, 0.4434, 0.1973], ["S", "2a", 0, 0.5267, 0.4968], ["S", "2a", 0, 0.8037, 0.1067], ["Br", "2a", 0, 0.8998, 0.7054]], "relaxed_in": "r²SCAN", "starting_structure": "a measured one from the Crystallography Open Database"}, "values": {"electronic_permittivity": 7.06, "refractive_index": 2.66, "principal_refractive_indices": [2.627, 2.634, 2.71], "birefringence": 0.083, "reflectance_below_the_gap": 0.205, "electronic_polarisability_Å3_per_formula_unit": 43.7, "electronic_permittivity_tensor": [[6.94, 0, 0], [0, 7.35, 0], [0, 0, 6.9]], "born_charges_e": [{"site": "In1", "mean": 2.69, "tensor": [[2.72, 0, 0], [0, 2.43, -0.45], [0, -0.3, 2.92]]}, {"site": "In2", "mean": 2.56, "tensor": [[2.77, 0, 0], [0, 2.6, 0.45], [0, 0.37, 2.32]]}, {"site": "In3", "mean": 3.72, "tensor": [[4.19, 0, 0], [0, 4.0, -0.66], [0, -0.26, 2.96]]}, {"site": "In4", "mean": 2.42, "tensor": [[2.13, 0, 0], [0, 2.46, -0.23], [0, -0.06, 2.66]]}, {"site": "In5", "mean": 3.44, "tensor": [[3.94, 0, 0], [0, 3.04, -0.05], [0, 0.82, 3.34]]}, {"site": "S1", "mean": -2.57, "tensor": [[-2.96, 0, 0], [0, -2.15, 0.29], [0, 0.11, -2.6]]}, {"site": "S2", "mean": -2.37, "tensor": [[-2.5, 0, 0], [0, -2.37, 0.26], [0, 0.42, -2.25]]}, {"site": "S3", "mean": -2.81, "tensor": [[-3.09, 0, 0], [0, -2.34, -0.08], [0, -0.05, -3.0]]}, {"site": "S4", "mean": -2.68, "tensor": [[-3.21, 0, 0], [0, -2.59, 0.13], [0, -0.2, -2.22]]}, {"site": "S5", "mean": -2.52, "tensor": [[-2.16, 0, 0], [0, -2.99, 0.68], [0, 0.68, -2.4]]}, {"site": "Br", "mean": -1.89, "tensor": [[-1.83, 0, 0], [0, -2.09, -0.15], [0, -0.13, -1.74]]}]}, "ground_state": {"method": "r²SCAN", "program": "dft", "energy_above_hull_meV_per_atom": 6, "magnetic_order": "none"}, "notes_on_the_results": {"notes": ["Those differ slightly, which adds to the error of any difference between the runs, and can by itself fail a check.", "The field's k-mesh was a little too coarse. So HSE06's response is corrected by two thirds of the change that r²SCAN shows from that mesh to a converged one, since HSE06's electronic permittivity changed by about that share in our tests. Uncorrected, the mean electronic permittivity is 6.88.", "Where the gap without exact exchange is narrow or closed, as it is here, HSE06's electronic permittivity can be far off."]}, "run_times": {"this_property": ["HSE06 single point (22 atoms, 16 k-points): 41 s on 16 vCPUs (Intel Xeon).", "HSE06 DFPT permittivity and Born charges with their ground state (22 atoms, 16 k-points): 35 min on 32 vCPUs (Intel Xeon).", "r²SCAN DFPT permittivity and Born charges with their ground state (22 atoms, 16 k-points): 3.6 min on 16 vCPUs (Intel Xeon).", "r²SCAN DFPT permittivity and Born charges with their ground state (22 atoms, 42 k-points, further k-points of its own for the field's response): 1.9 min on 16 vCPUs (Intel Xeon).", "Together these used 21 vCPU-hours."]}}